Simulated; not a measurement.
{"formula": "C36H34O2", "space_group": "P-1", "property": "refractive index and optical absorption", "method": {"name": "r²SCAN+rVV10 by independent particles, moved to HSE06's gap, without excitons, local fields, phonons or spin–orbit coupling", "program": "dft", "known_error": "In our tests on three crystals of molecules or rare-gas atoms the refractive index was 6 to 9% too high, partly because their relaxed cells are denser than the measured ones."}, "notes": ["Local fields, which are strong in a molecule or a molecular ion, would lower the index most along its bonds, and can halve the birefringence, though they hardly changed a carbonate's.", "The onsets rest on HSE06's gap, which is too narrow in such crystals, and leave out excitons, which lower a real edge and so take back much of that error, or reverse it. In our two tests, that gap lay 0.3 and 0.4 eV above the measured edge of absorption.", "Coordinates of k are in the reciprocal axes of the conventional cell."], "caution": "The crystal's structure or ground state is in some doubt; see the notes after the results.", "structure": {"cell": {"a": 4.963, "b": 8.975, "c": 15.194, "alpha": 72.95, "beta": 82.32, "gamma": 77.32}, "sites": [["C", "2i", -0.0474, 0.1327, 0.2028], ["C", "2i", 0.0285, 0.6555, 0.9447], ["C", "2i", 0.0735, 0.0264, 0.7404], ["C", "2i", 0.0539, 0.8165, 0.8893], ["C", "2i", 0.052, 0.7586, 0.3957], ["C", "2i", 0.0976, 0.3347, 0.6305], ["C", "2i", 0.0611, 0.9125, 0.3419], ["C", "2i", 0.2262, 0.1191, 0.7656], ["C", "2i", 0.1878, 0.3651, 0.9852], ["C", "2i", 0.2374, 0.272, 0.7103], ["C", "2i", 0.2187, 0.5216, 0.9297], ["C", "2i", 0.3302, 0.7803, 0.5069], ["C", "2i", 0.3869, 0.2329, 0.9699], ["C", "2i", 0.3609, 0.5942, 0.1479], ["C", "2i", 0.3615, 0.2421, 0.3708], ["C", "2i", 0.3958, 0.7481, 0.0953], ["C", "2i", 0.4524, 0.536, 0.8646], ["C", "2i", 0.4657, 0.6724, 0.5922], ["H", "2i", -0.0101, 0.2137, 0.239], ["H", "2i", 0.1076, 0.4528, 0.5863], ["H", "2i", 0.0717, 0.9001, 0.9267], ["H", "2i", 0.1791, 0.9851, 0.3607], ["H", "2i", 0.1873, 0.8836, 0.5221], ["H", "2i", 0.1824, 0.5807, 0.1971], ["H", "2i", 0.2144, 0.1903, 0.4251], ["H", "2i", 0.3409, 0.0706, 0.8268], ["H", "2i", 0.2457, 0.8501, 0.1063], ["H", "2i", 0.3595, 0.3424, 0.7296], ["H", "2i", 0.3062, 0.6299, 0.645], ["H", "2i", 0.2427, 0.3244, 0.3148], ["H", "2i", 0.3665, 0.1152, 0.0127], ["H", "2i", 0.4869, 0.8238, 0.4531], ["H", "2i", 0.4052, 0.4318, 0.4256], ["H", "2i", 0.4841, 0.6538, 0.826], ["H", "2i", 0.4915, 0.1469, 0.3444], ["O", "2i", 0.1814, 0.6893, 0.475]], "relaxed_in": "r²SCAN+rVV10", "starting_structure": "a measured one from the Crystallography Open Database"}, "values": {"refractive_index_at_long_wavelengths": 1.92, "electronic_permittivity": 3.69, "refractive_index_at_589_nm": 2.13, "refractive_index_at_589_nm_by_polarisation": {"at 41° from a": 1.8, "at 51° from a": 2.02, "at 43° from b": 2.52}, "birefringence_at_long_wavelengths": 0.363, "birefringence_at_589_nm": 0.726, "abbe_number": null, "onset_of_direct_absorption_at_1_per_μm_eV": 2.48, "onset_above_band_gap_eV": 0.08, "onset_of_direct_absorption_at_10_per_μm_eV": 2.48, "direct_absorption_at_589_nm_per_μm": 0, "efficiency_of_an_ideal_solar_cell_0.5_μm_thick_by_direct_absorption_percent": 8.3}, "ground_state": {"method": "r²SCAN+rVV10", "program": "dft", "energy_above_hull_meV_per_atom": 159, "magnetic_order": "none"}, "notes_on_the_results": {"notes": ["Every transition is moved up by 0.54 eV, which makes the least direct gap 2.48 eV, as in HSE06. The band gap in HSE06 is 2.40 eV, and without phonons nothing is absorbed between the two.", "The transition across r²SCAN+rVV10's least direct gap, at the zone-boundary point k = (0.5, 0.5, 0), is weak: its Kane energy 2|p|²/m is 0.73 eV, as a mean over polarisations. The first transition at that point whose mean Kane energy is 1 eV or more lies 1.29 eV higher. But absorption is strong just above that gap, so the transition across the least direct gap doesn't describe the edge.", "Some polarisation reaches 1 per μm at 2.48 eV, and each has done so by 3.72 eV. But they don't all reach it at once until 4.06 eV.", "Up to 9 eV, the mean ε₂, smoothed by 0.1 eV, has 8 peaks, of which the lowest in energy and the most prominent are 3.3 at 2.6 eV, 5.7 at 4.1 eV, 2.6 at 5.2 eV and 2.3 at 5.8 eV.", "The mean index rises by 0.1143 from 656 to 486 nm, for an Abbe number of 9.9, which doesn't count, since the crystal absorbs at or near those wavelengths.", "Sunlight (AM1.5G) offers 7.6 mA/cm² above the band gap of 2.40 eV, of which a film 500 nm thick on a mirror, with no reflection at its front, absorbs 4.3 by direct transitions. With only the radiative loss of a perfect absorber with that gap, a film's efficiency would be 8.3%.", "The remaining notes are on the crystal's structure and ground state.", "Its volume ends 7% smaller and its cell's a ends 9% shorter than in the measured structure from which it began. The calculation leaves out thermal and zero-point expansion.", "In our tests on crystals of molecules, so narrow a gap in r²SCAN+rVV10 was typically 25 to 40% narrower than HSE06's, which may itself be too narrow."]}, "run_times": {"this_property": ["HSE06 single point with band energies (72 atoms, 18 k-points, bands at 6 k-points): 47 s on 32 vCPUs (Intel Xeon).", "r²SCAN+rVV10 single point with independent-particle optics (72 atoms, 30 k-points, 256 bands, k·p interpolation between the k-points): 44 s on 16 vCPUs (Intel Xeon).", "r²SCAN+rVV10 single point with independent-particle optics (72 atoms, 30 k-points, 1 k-point for the optics, 91 empty bands): 39 s on 16 vCPUs (Intel Xeon).", "Together these used 47 vCPU-minutes."]}}